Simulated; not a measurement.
{"subject": "A step of wet etching: the Si–P bond of SiH₂(OH)–PH₂, attacked in water by H₂O₂ with NH₃, as an oxidant, with 3 further water molecules", "context": "The cluster is a free molecule that stands for one site of phosphorus-doped silicon, with no lattice to hold it. The etchant is met in the SC-1 clean. Clusters and etchants are crossed systematically, so this needn't be a workable etch, and one step's rate isn't a film's etch rate.", "cluster_smiles": "O[SiH2:1][PH2:2]", "etchant_smiles": "[OH:3][OH:4].N", "numbered_atoms": "1 is the centre, 2 leaves it, and 3 or an atom like it attacks, and parts from 4. Protons on N, O, S and halogens are free to move, so the names are of the starting forms.", "total_charge": 0, "method": {"search": "A learned potential (OrbMol-v2), with a correction for the solvent that we fitted to DFT, searched at random for the complexes, intermediates and saddles, with protons passing directly or by way of the other molecules. It kept only paths on which the named etchant breaks the named bond, though a water may bind the centre too, and which leave the cluster's other bonds whole. So an attack by another of the molecules, on another bond or on a capping group may be faster. Most of that search ran on a quicker network that we taught to copy the potential, which then refined the lowest. All structures are closed shells, so no path by way of radicals, or of the solid's own electrons and holes, was searched.", "structures_and_vibrations": "B3LYP-D4 in PySCF, in a C-PCM continuum of water with SMD's radii (but at least 2 Å for metals), then converged the lowest candidates, followed each saddle downhill to both its ends by relaxations in short steps, and gave the vibrations, by differences of its forces. Its basis is def2-SVP on H to F, and def2-TZVP on heavier atoms without the main groups' f functions, with diffuse functions on N, chalcogens and halogens. Every structure, vibration and energy here is from DFT or beyond. ", "energies": "Final energies are single points by PySCF, in the def2-TZVPD basis with density fitting, in SMD's continuum of water at 25 °C, with SMD18's radii for Br and I and at least 2 Å for each metal. Elements past Kr have def2's scalar-relativistic core potentials, and there is no other relativity, no spin–orbit coupling and no counterpoise correction. The second continuum is C-PCM, with 1.2 times the van der Waals radii (1.32 Å for H, and at least 2.4 Å for metals) and no surface tensions. The values in a vacuum are on the same structures. There most ions with two or more negative charges don't bind their last electrons, which only the basis holds in. CCSD(T) is a composite estimate of its basis limit in a vacuum, with ωB97M-V's solvation energy added: Hartree–Fock in quadruple zeta, MP2's correlation extrapolated from triple and quadruple zeta (both by PySCF), and Psi4's DLPNO-CCSD(T) less its local MP2 in triple zeta, with its normal cut-offs, but for a tight one on pairs and looser ones on triples. The bases are jun-cc-pV(n+d)Z for H, B to F and Al to Cl, cc-pwCVnZ for the d block, and aug-cc-pwCVnZ less its highest diffuse shell for the heavier p block, with core potentials from Cu on. The d block's outer cores and the heavier p block's d shells are correlated, and other cores are frozen. On 14 small reactions of ours, the local approximation was 0.014 eV (0.6% of their mean size) from canonical CCSD(T) on average, and at most 0.04 eV (3%), and bound every complex a little too weakly.", "charges_and_bond_orders": "Charges, Wiberg's bond orders (both in intrinsic atomic orbitals) and frontier levels are ωB97M-V's in SMD. Atoms are numbered by their lines in that point's own structure, and angles are in degrees.", "free_energies": "A free energy adds to each method's energy the zero-point and thermal terms of a rigid rotor and harmonic oscillator, with Grimme's free-rotor entropy for soft modes, at 1 mol/L. Each state is the lowest arrangement that was found for it, with no symmetry number or entropy of conformers, so values are for one bond. Changes of conformer and of hydrogen bonds, the moves of protons away from an intermediate's centre or within the reactants' and products' complexes, and a metal's uptake of water are all taken to be fast.", "barriers_and_rates": "The barrier is the largest rise in free energy along the path, from the separate reactants, their complex, or any intermediate that is reached before that rise's top. B3LYP-D4, with estimated thermal terms, judges which minima off the path are so reached. But where such a minimum seemed deep enough to raise the barrier, and its way in lay within about 30 kJ/mol of that top, ωB97M-V at 25 °C settles it for all methods. Every method's barrier is along the path that is lowest by ωB97M-V, which needn't be its own lowest. Rates are Eyring's, with no tunnelling or recrossing. The continuum is that of pure water at 25 °C at every temperature, which is a rough stand-in for a hot or concentrated bath, and its own entropy is counted in the energy. Bringing molecules together costs a gas's entropy here, so a barrier from the separate reactants probably grows too fast with temperature, by roughly 15 kJ/mol in 100 K, and these rates give no reliable activation energy."}, "known_errors": "These calculations missed their check against measurements, in every method. On 31 measured rates of molecules in water, ωB97M-V's barriers are 13 kJ/mol (17%) off on average, which is over a hundredfold in rate. It orders 49 of 53 clearly different pairs of molecules' rates rightly, but its differences are about as far off as the measured ones are large. Against 19 etch rates of Si, Ge and their compounds, each taken as one site's barrier, it's 27 kJ/mol (30%) off, and orders only 16 of 21 clear pairs rightly, so it doesn't predict selectivities. Its 22 activation energies are 30 kJ/mol (51%) too low on average. No molecule tested an oxidation, fluoride's attack on Si, or any bond of Si or Ge but Si–O, and nothing tested HfO₂, ZrO₂, a low-k film or any III–V compound but AlN. In our oxidations by peroxides, ωB97M-V is on average 14 kJ/mol (about 12% of the barrier) above CCSD(T) at 100 highest saddles whose O–O is over 1.7 Å, by up to 49, but on average level with it at 292 shorter ones. So a barrier with a long O–O is probably too high, and its choice between two mechanisms with unlike O–O lengths is unreliable. The products' complex is the lowest oxidised form that was found, which may lie further steps beyond the last saddle. In our own tests, three new searches in place of the one, with an earlier and less thorough way of following them up, moved 102 barriers by 4 kJ/mol (6%) on average, 13 of them by over 10, and by at most 26. Converging and vibrating the structures again in a triple-zeta basis on every atom moved 21 smaller cases' barriers by 1.2 kJ/mol (1.4%) on average, and by at most 4. The forces leave out the grid's response. Adding it, on a finer grid, moved 34 structures' free energies by 0.3 kJ/mol on average (0.4% of a typical barrier), and by at most 3.", "separate_reactants": {"about": "The zero of every level is the cluster alone at 1 mol/L, and the etchant together with its waters at 1 mol/L, each in the continuum. That leaves out the coming together of NH₃ and H₂O₂ from a dilute bath, whose free energy is +3 kJ/mol by ωB97M-V at 1 mol/L, from three waters round each.", "cluster": {"centre": "Si2", "centre's_charge": 1.01, "centre's_neighbours": [{"atoms": "Si2–P3", "group": "PH₂, which leaves", "length_ang": 2.26, "bond_order": 0.98, "charge": -0.17}, {"atoms": "Si2–O1", "group": "OH", "length_ang": 1.663, "bond_order": 0.74, "charge": -0.91, "hydrogen_bonds_accepted": 0, "angle_from_the_leaving_atom": 115}, {"atoms": "Si2–H5", "group": "H", "length_ang": 1.486, "bond_order": 0.89, "charge": -0.18, "angle_from_the_leaving_atom": 107}, {"atoms": "Si2–H6", "group": "H", "length_ang": 1.48, "bond_order": 0.92, "charge": -0.16, "angle_from_the_leaving_atom": 109}], "highest_filled_eV": -9.436, "lowest_empty_eV": 1.012}, "etchant_with_its_waters": {"molecules": "H₂O₂ + NH₃ + 3 H₂O", "highest_filled_eV": -10.094}}, "mechanism": "oxidation in several steps", "lowest_path_found": [{"point": "the reactants' complex", "molecules": "SiH₄PO⁻ + H₂O₂ + NH₄⁺ + 3 H₂O", "free_energy_at_25_C_kJ_per_mol": {"ωB97M-V": 19.7, "PBE0-D3(BJ)": 8.9, "r²SCAN-D4": 7.3, "LC-ωPBE-D3(BJ)": 15.6, "CCSD(T)": 20.8, "ωB97M-V in C-PCM": 20.5}, "energy_without_thermal_terms_by_ωB97M-V_kJ_per_mol": -40.0, "centre": "Si2", "centre's_charge": 1.0, "centre's_neighbours": [{"atoms": "Si2–P3", "group": "PH₂, which leaves", "length_ang": 2.281, "bond_order": 0.93, "charge": -0.21}, {"atoms": "Si2–O1", "group": "O", "length_ang": 1.613, "bond_order": 0.89, "charge": -1.03, "hydrogen_bonds_accepted": 3, "angle_from_the_leaving_atom": 115}, {"atoms": "Si2–H11", "group": "H", "length_ang": 1.494, "bond_order": 0.88, "charge": -0.2, "angle_from_the_leaving_atom": 105}, {"atoms": "Si2–H12", "group": "H", "length_ang": 1.494, "bond_order": 0.88, "charge": -0.2, "angle_from_the_leaving_atom": 105}], "imaginary_modes_counted_as_real_per_cm": ["19i"]}, {"point": "saddle 1", "what": "Between the two ends of its descents, Si2–O5 forms.", "unstable_mode_per_cm": "75i", "that_mode_mostly_changes": ["Si2–O5"], "free_energy_at_25_C_kJ_per_mol": {"ωB97M-V": 52.2, "PBE0-D3(BJ)": 51.8, "r²SCAN-D4": 43.6, "LC-ωPBE-D3(BJ)": 55.1, "CCSD(T)": 55.8, "ωB97M-V in C-PCM": 52.7}, "energy_without_thermal_terms_by_ωB97M-V_kJ_per_mol": -14.7, "centre": "Si2", "centre's_charge": 1.01, "centre's_neighbours": [{"atoms": "Si2–P3", "group": "PH₂, which leaves", "length_ang": 2.271, "bond_order": 0.93, "charge": -0.2}, {"atoms": "Si2–O1", "group": "OH", "length_ang": 1.669, "bond_order": 0.74, "charge": -0.93, "hydrogen_bonds_accepted": 0, "angle_from_the_leaving_atom": 116}, {"atoms": "Si2–O5", "group": "O(O)", "length_ang": 2.392, "bond_order": 0.16, "charge": -0.54, "hydrogen_bonds_accepted": 2, "angle_from_the_leaving_atom": 79}, {"atoms": "Si2–H11", "group": "H", "length_ang": 1.484, "bond_order": 0.87, "charge": -0.2, "angle_from_the_leaving_atom": 115}, {"atoms": "Si2–H12", "group": "H", "length_ang": 1.503, "bond_order": 0.85, "charge": -0.23, "angle_from_the_leaving_atom": 103}]}, {"point": "intermediate 1", "what": "an adduct", "molecules": "SiH₆PO₃⁻ + NH₄⁺ + 3 H₂O", "free_energy_at_25_C_kJ_per_mol": {"ωB97M-V": 25.7, "PBE0-D3(BJ)": 29.1, "r²SCAN-D4": 22.4, "LC-ωPBE-D3(BJ)": 26.3, "CCSD(T)": 29.1, "ωB97M-V in C-PCM": 31.5}, "energy_without_thermal_terms_by_ωB97M-V_kJ_per_mol": -34.5, "centre": "Si2", "centre's_charge": 1.0, "centre's_neighbours": [{"atoms": "Si2–P3", "group": "PH₂, which leaves", "length_ang": 2.307, "bond_order": 0.88, "charge": -0.23}, {"atoms": "Si2–O1", "group": "OH", "length_ang": 1.786, "bond_order": 0.53, "charge": -0.91, "hydrogen_bonds_accepted": 1, "angle_from_the_leaving_atom": 92}, {"atoms": "Si2–O5", "group": "O(O)", "length_ang": 1.909, "bond_order": 0.41, "charge": -0.51, "hydrogen_bonds_accepted": 2, "angle_from_the_leaving_atom": 84}, {"atoms": "Si2–H11", "group": "H", "length_ang": 1.486, "bond_order": 0.88, "charge": -0.21, "angle_from_the_leaving_atom": 120}, {"atoms": "Si2–H12", "group": "H", "length_ang": 1.491, "bond_order": 0.88, "charge": -0.21, "angle_from_the_leaving_atom": 121}]}, {"point": "saddle 2", "what": "Between the two ends of its descents, P3–O4 forms, Si2–P3 breaks, O4–O5 breaks and H10 moves from O1 to O5.", "unstable_mode_per_cm": "307i", "that_mode_mostly_changes": ["O4–O5", "P3–O4"], "free_energy_at_25_C_kJ_per_mol": {"ωB97M-V": 55.0, "PBE0-D3(BJ)": 45.5, "r²SCAN-D4": 18.2, "LC-ωPBE-D3(BJ)": 73.5, "CCSD(T)": 46.9, "ωB97M-V in C-PCM": 56.4}, "energy_without_thermal_terms_by_ωB97M-V_kJ_per_mol": -10.3, "centre": "Si2", "centre's_charge": 1.12, "centre's_neighbours": [{"atoms": "Si2–P3", "group": "PH₂, which leaves", "length_ang": 2.459, "bond_order": 0.64, "charge": -0.29}, {"atoms": "Si2–O1", "group": "OH", "length_ang": 1.735, "bond_order": 0.59, "charge": -0.9, "hydrogen_bonds_accepted": 1, "angle_from_the_leaving_atom": 166}, {"atoms": "Si2–O4", "group": "O(O)", "length_ang": 1.736, "bond_order": 0.59, "charge": -0.56, "hydrogen_bonds_accepted": 1, "angle_from_the_leaving_atom": 77}, {"atoms": "Si2–H11", "group": "H", "length_ang": 1.498, "bond_order": 0.83, "charge": -0.23, "angle_from_the_leaving_atom": 84}, {"atoms": "Si2–H12", "group": "H", "length_ang": 1.487, "bond_order": 0.86, "charge": -0.21, "angle_from_the_leaving_atom": 93}], "other_changing_bonds": [{"atoms": "P3–O4", "length_ang": 2.68, "bond_order": 0.13}, {"atoms": "O4–O5", "length_ang": 1.598, "bond_order": 0.85}]}, {"point": "the products' complex", "molecules": "SiH₄PO₂⁻ + NH₄⁺ + 4 H₂O", "free_energy_at_25_C_kJ_per_mol": {"PBE0-D3(BJ)": -356.0, "r²SCAN-D4": -364.2, "LC-ωPBE-D3(BJ)": -362.6, "CCSD(T)": -372.3, "ωB97M-V in C-PCM": -368.2}, "energy_without_thermal_terms_by_ωB97M-V_kJ_per_mol": -440.1, "centre": "Si2", "centre's_charge": 1.32, "centre's_neighbours": [{"atoms": "Si2–P3", "group": "PH₂(O), which leaves", "length_ang": 3.017, "bond_order": 0, "charge": 0.52}, {"atoms": "Si2–O1", "group": "O", "length_ang": 1.592, "bond_order": 0.98, "charge": -1.08, "hydrogen_bonds_accepted": 2}, {"atoms": "Si2–O4", "group": "O(P)", "length_ang": 1.694, "bond_order": 0.64, "charge": -0.95, "hydrogen_bonds_accepted": 1}, {"atoms": "Si2–H11", "group": "H", "length_ang": 1.487, "bond_order": 0.85, "charge": -0.22}, {"atoms": "Si2–H12", "group": "H", "length_ang": 1.49, "bond_order": 0.85, "charge": -0.23}]}], "barrier": {"at_25_C_kJ_per_mol": {"ωB97M-V": 55.0, "PBE0-D3(BJ)": 51.8, "r²SCAN-D4": 43.6, "LC-ωPBE-D3(BJ)": 73.5, "CCSD(T)": 55.8, "ωB97M-V in C-PCM": 56.4}, "range_over_the_methods_kJ_per_mol": 29.9, "that_range_as_percent_of_ωB97M-V's_barrier": 54, "by_ωB97M-V_it_runs": "from the separate reactants to saddle 2", "its_parts_by_ωB97M-V_kJ_per_mol": {"energy_in_a_vacuum": -8.5, "the_continuum": -1.9, "zero_point_energy": 10.5, "thermal_enthalpy": -1.5, "minus_T_times_entropy": 56.3}, "the_same_rise_by_the_structures'_B3LYP-D4_kJ_per_mol": 49.8}, "rates": [{"celsius": 25, "barrier_by_ωB97M-V_kJ_per_mol": 55.0, "log10_of_the_rate_per_second_with_1_mol_per_L_of_etchant_with_its_parts_together": {"ωB97M-V": 3.2, "PBE0-D3(BJ)": 3.7, "r²SCAN-D4": 5.2, "LC-ωPBE-D3(BJ)": -0.1, "CCSD(T)": 3.0, "ωB97M-V in C-PCM": 2.9}}, {"celsius": 80, "barrier_by_ωB97M-V_kJ_per_mol": 65.4, "log10_of_the_rate_per_second_with_1_mol_per_L_of_etchant_with_its_parts_together": {"ωB97M-V": 3.2, "PBE0-D3(BJ)": 3.6, "r²SCAN-D4": 4.8, "LC-ωPBE-D3(BJ)": 0.5, "CCSD(T)": 3.0, "ωB97M-V in C-PCM": 3.0}}], "net_reaction": {"about": "That bond's reaction with the neutral reagent, between separate molecules in the continuum with no explicit water, each at 1 mol/L but for water, which is pure. The path's own products may differ from these, as by taking up water. Against eight measured equilibria, ωB97M-V's net reactions are 28 kJ/mol (109%) too favourable for the four in which HF replaces a borate's OH, and 6 (47%) off on average for the rest.", "smiles": "OO + O[SiH2]P >> O + O[SiH2]OP", "free_energy_at_25_C_kJ_per_mol": {"ωB97M-V": -398.9, "PBE0-D3(BJ)": -376.8, "r²SCAN-D4": -383.6, "LC-ωPBE-D3(BJ)": -389.7, "CCSD(T)": -404.4, "ωB97M-V in C-PCM": -402.4}, "energy_without_thermal_terms_by_ωB97M-V_kJ_per_mol": -413.6}, "starts_in_the_search": 7142, "series": ["SiH₂(OH) bound to a dopant, in which what changes is the group that leaves", "SiH₂(OH)–PH₂ with each etchant"], "structures_ang": {"the separate cluster": ["O -0.618 0.122 1.534", "Si -0.725 0.323 -0.113", "P 1.170 -0.097 -1.269", "H -0.340 -0.743 1.875", "H -1.784 -0.552 -0.681", "H -1.094 1.745 -0.291", "H 2.025 0.583 -0.359", "H 1.367 -1.383 -0.695"], "the reactants' complex": ["O -1.159 -0.083 -0.386", "Si -2.684 0.379 -0.633", "P -3.314 2.267 0.481", "O 2.923 0.047 0.517", "O 3.186 0.248 -0.886", "N 0.446 1.254 1.274", "O 0.801 0.337 -2.086", "O 2.239 -2.515 0.636", "O -0.458 -2.430 0.559", "H -0.849 -3.109 -0.012", "H -2.963 0.679 -2.070", "H -3.669 -0.662 -0.207", "H -2.782 1.866 1.738", "H -2.172 3.027 0.107", "H -0.257 0.739 0.649", "H 2.271 0.312 -1.294", "H 0.233 1.088 2.262", "H 0.403 2.261 1.092", "H 1.400 0.896 1.055", "H 0.648 1.205 -2.489", "H 2.706 -0.933 0.570", "H 2.552 -2.993 -0.147", "H 1.245 -2.520 0.566", "H 0.017 0.190 -1.471", "H -0.764 -1.551 0.174"], "saddle 1": ["O 3.076 -0.390 -0.677", "Si 2.692 -0.837 0.884", "P 1.550 -2.788 1.096", "O 0.476 -0.303 -1.359", "O 0.526 -0.195 0.098", "N -1.902 -1.061 0.619", "O -3.367 0.805 -0.992", "O 0.239 2.373 0.620", "O -1.009 2.021 -1.748", "H 2.273 -0.230 -1.221", "H 2.290 0.242 1.821", "H 4.074 -1.202 1.351", "H 2.381 -3.389 2.082", "H 0.577 -2.321 2.015", "H -0.007 0.515 -1.630", "H -0.872 -0.738 0.463", "H -2.016 -2.036 0.325", "H -2.532 -0.450 0.056", "H -2.149 -0.987 1.610", "H -2.582 1.289 -1.344", "H -3.790 0.412 -1.771", "H 1.105 2.808 0.613", "H 0.429 1.394 0.477", "H -0.883 2.676 -2.451", "H -0.578 2.391 -0.935"], "intermediate 1": ["O -0.330 1.919 1.768", "Si -0.860 0.391 1.012", "P -0.747 1.297 -1.106", "O -1.352 -2.333 1.045", "O -1.263 -1.234 0.095", "N 2.783 0.356 -0.960", "O 2.247 2.240 1.065", "O 1.065 -1.870 -1.162", "O -3.564 -1.587 -1.341", "H -0.902 2.686 1.609", "H 0.321 -0.295 1.598", "H -2.156 0.286 1.743", "H -1.540 2.435 -0.801", "H -1.791 0.588 -1.755", "H -2.276 -2.278 1.350", "H 0.194 -1.682 -0.724", "H 2.135 -0.471 -0.972", "H 2.691 0.861 -1.848", "H 2.558 1.012 -0.171", "H 2.779 2.095 1.861", "H 1.299 2.179 1.369", "H 1.410 -2.654 -0.709", "H 3.751 0.029 -0.866", "H -3.733 -2.536 -1.248", "H -2.719 -1.435 -0.850"], "saddle 2": ["O 0.792 -0.852 1.951", "Si -0.914 -0.710 1.671", "P -3.150 -0.433 0.687", "O -0.879 0.928 1.099", "O 0.452 1.729 1.473", "N -0.428 1.080 -1.706", "O 2.261 1.511 -0.667", "O 2.130 -1.297 -0.344", "O 0.062 -1.672 -2.108", "H 1.195 -0.022 2.259", "H -0.937 -2.014 0.934", "H -1.453 -0.815 3.053", "H -2.820 -0.438 -0.696", "H -3.538 0.935 0.716", "H -0.812 1.132 -0.740", "H 0.040 2.563 1.761", "H -0.374 0.073 -1.980", "H 0.537 1.453 -1.671", "H -1.007 1.612 -2.362", "H 1.704 1.697 0.120", "H 2.385 0.539 -0.629", "H 1.690 -1.212 0.546", "H 2.845 -1.942 -0.232", "H -0.611 -2.198 -1.649", "H 0.830 -1.646 -1.485"], "the products' complex": ["O 0.561 -0.762 1.741", "Si -0.907 -1.322 1.490", "P -2.793 1.027 1.324", "O -1.889 -0.209 0.672", "O 0.949 1.853 1.904", "N -0.606 0.495 -1.803", "O 1.731 1.716 -0.751", "O 2.276 -0.980 -0.205", "O 0.804 -1.925 -2.290", "H 0.758 0.865 1.894", "H -0.941 -2.501 0.584", "H -1.647 -1.634 2.745", "H -3.859 1.017 0.383", "H -2.147 2.132 0.699", "H -1.214 0.297 -0.986", "H 0.093 2.276 2.072", "H -0.210 -0.409 -2.142", "H 0.193 1.093 -1.487", "H -1.140 0.960 -2.543", "H 1.442 1.921 0.171", "H 2.116 0.817 -0.655", "H 1.640 -0.937 0.587", "H 3.088 -1.398 0.117", "H 0.306 -2.701 -1.993", "H 1.395 -1.693 -1.529"]}, "run_times": ["search by a learned potential (OrbMol-v2) plus a model of solvation (25 atoms): 875 s on 32 vCPUs (AMD EPYC).", "convergence of saddles, with the descents to their ends, by B3LYP-D4 in C-PCM water, in PySCF, 2 runs (25 atoms): 650 to 802 s each on 8 vCPUs (AMD EPYC, Intel Xeon).", "relaxation of the lowest candidates by B3LYP-D4 in C-PCM water, in PySCF, 4 runs (25 atoms): 153 to 483 s each on 8 vCPUs (Intel Xeon).", "vibrations by B3LYP-D4 in C-PCM water, in PySCF, 6 runs (17 to 25 atoms): 131 to 947 s each on 16 vCPUs (AMD EPYC, Intel Xeon).", "search by a learned potential (OrbMol-v2) plus a model of solvation, 4 runs (3 to 9 atoms): 10 to 128 s each on 4 vCPUs (AMD EPYC).", "relaxation of the lowest candidates by B3LYP-D4 in C-PCM water, in PySCF, 5 runs (3 to 17 atoms): 17 to 174 s each on 4 vCPUs (AMD EPYC, Intel Xeon).", "vibrations by B3LYP-D4 in C-PCM water, in PySCF, 4 runs (3 to 9 atoms): 7 to 124 s each on 4 vCPUs (AMD EPYC, Intel Xeon).", "search by a learned potential (OrbMol-v2) plus a model of solvation (17 atoms): 508 s on 16 vCPUs (AMD EPYC).", "def2-TZVPD single points in PySCF, in four functionals in SMD water, and in ωB97M-V also in C-PCM and a vacuum, 10 runs (3 to 25 atoms): 18 to 714 s each on 4 vCPUs (AMD EPYC)."]}